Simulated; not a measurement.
{"formula": "RbSbF6", "space_group": "R-3", "property": "orbital make-up of the electronic states", "method": {"name": "r²SCAN, with Löwdin's projections of the states", "program": "our DFT code", "known_error": "In our tests on 61 crystals, our DFT code and VASP agreed within 0.05 eV on a centre and 1 point on a share nine times in ten, but another choice of orbitals often changes a share by 10 to 60% of itself, and typically moves a centre by 0.1 eV, or by 0.3 for an early metal's d and 0.7 for a metal's p."}, "notes": ["Our DFT code projects the states on free atoms' orbitals, made orthogonal by Löwdin's method, and our own script averages over energy, so counts and shares are approximate.", "A shell's centre is the mean energy of the middle 80% of its filled states, over all its element's atoms, and its marks are the means around their 10% and 90% points. Its count includes its share of the bonds, so a formally empty shell has one too.", "What a shell has below the lowest energy that is counted, as in the 2s bands of N, O and F, is left out, so its count can be short.", "Energies are from the valence-band top, and states are counted down to −12 eV, or −17 for Rb 4p and Sb 5s. A shell may have gaps between its marks, so its centre is a mean and needn't be a level. Weight in a distant band can pull a mark far out, and the centre too.", "The shares of the highest filled and the lowest empty state are means over any states that are degenerate with them. Those within 0.3 eV can differ, since a flatter band nearby can outweigh that state.", "The rest of the states lies in shells that aren't named, such as most elements' outer s, or in no orbital, as between the atoms. At the lowest empty state it is so large that the named shells are a poor description. Most metals' empty p shells aren't projected on, so their neighbours' counts and shares take in part of that weight.", "These states are calculated without spin–orbit coupling, which would split Rb 4p and Sb 5p.", "The remaining notes are on the crystal's structure and ground state.", "The gap of a halide in r²SCAN is typically 25 to 35% too narrow, by our tests."], "structure": {"cell": {"a": 7.616, "c": 7.703}, "sites": [["Rb", "3a", 0, 0, 0], ["Sb", "3b", 0, 0, 0.5], ["F", "18f", 0.0585, 0.2236, 0.6454]], "relaxed_in": "r²SCAN", "starting_structure": "a calculated one from the Materials Project"}, "values": {"filled_shells": {"Rb 4p": {"electrons_per_atom": 6.0, "centre_eV": -5.62, "lower_mark_eV": -5.7, "upper_mark_eV": -5.2}, "Sb 5s": {"electrons_per_atom": 0.6, "centre_eV": -6.45, "lower_mark_eV": -6.5, "upper_mark_eV": -6.0}, "Sb 5p": {"electrons_per_atom": 0.8, "centre_eV": -3.25, "lower_mark_eV": -3.4, "upper_mark_eV": -2.4}, "F 2p": {"electrons_per_atom": 5.6, "centre_eV": -1.16, "lower_mark_eV": -3.6, "upper_mark_eV": -0.1}}, "shares_within_0.3_eV_of_the_valence_band_top_percent": {"F 2p": 99}, "shares_within_0.3_eV_of_the_conduction_band_bottom_percent": {"Sb 5s": 36, "F 2p": 30, "the rest": 34}, "shares_of_the_highest_filled_state_percent": {"F 2p": 100}, "shares_of_the_lowest_empty_state_percent": {"Sb 5s": 33, "F 2p": 27, "the rest": 40}}, "ground_state": {"method": "r²SCAN", "program": "our DFT code", "energy_above_hull_meV_per_atom": 0, "magnetic_order": "none"}, "notes_on_the_results": {"notes": ["The highest energy at which Rb 4p holds most of the states is −5.34 eV, and the next band begins 1.85 eV above that."]}, "run_times": {"this_property": ["Our DFT code, r²SCAN single point with density of states (8 atoms, 5×5×5 k-mesh, 11×11×11 k-mesh for the density of states): 7 s on 16 vCPUs (AMD EPYC)."]}}